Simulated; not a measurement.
{"formula": "LiGeBO4", "space_group": "I-4", "property": "point defect", "of": {"defect": "Pm on Li's site"}, "method": {"name": "HSE06 supercell at one k-point, with the atoms held where r²SCAN left them after a search in PBEsol, and corrected for its size, with the 4f electrons of Pm held in the core, as many as Pm³⁺ has", "program": "VASP 6.6.1, with our DFT code for the band gap and the permittivities, and pydefect 0.10.1 for the correction", "known_error": "This sort of defect wasn't checked systematically, but donors' levels deeper than 0.1 eV were 0.3 eV from measured ones on average, and anion vacancies' 0.5 eV; any level at which the 4f shell of Pm gains or loses an electron is missing, and so is any charge that needs one."}, "notes": ["Charges from +2 to 0 were calculated, in a supercell of 91 atoms whose images lie 10.1 Å apart. There, at one mean-value k-point, away from Γ, VASP relaxed eleven defect structures with PBEsol, and then, with r²SCAN, the best at each charge that the defect held. A relaxation stops, often at its first step in the second functional, once it is predicted to gain under 4 meV more in the first or 8 meV in the second, and that gain is counted. One that runs out of steps may have up to 50 meV left. The size correction (after Kumagai and Oba) uses a static permittivity of 6.0 to 6.9 by axis.", "Only the nearest neighbours are listed, so longer bonds may be left out.", "The remaining notes are on the crystal's structure and ground state.", "The gap in r²SCAN is typically 20 to 30% too narrow, by our tests."], "caution": "Some of these results are doubtful; see the notes after them.", "structure": {"cell": {"a": 4.496, "c": 6.909}, "sites": [["Li", "2a", 0, 0, 0], ["Ge", "2b", 0, 0, 0.5], ["B", "2c", 0, 0.5, 0.25], ["O", "8g", 0.1706, 0.287, 0.3679]], "relaxed_in": "r²SCAN", "starting_structure": "a measured one from the Crystallography Open Database"}, "values": {"host_band_gap_eV": 6.79, "stable_charges": [2, 0], "further_charges_may_be_stable": true, "transition_levels": [{"charges": "+2/0", "above_valence_band_eV": 4.49, "below_conduction_band_eV": 2.3}]}, "ground_state": {"method": "r²SCAN", "program": "our DFT code", "energy_above_hull_meV_per_atom": 0, "magnetic_order": "none"}, "notes_on_the_results": {"notes": ["VASP then ran HSE06 on three of the defect's structures and on the perfect cell, with the atoms held. Those are the states that were stable in r²SCAN or might become so, and the hybrid hasn't tested any other charge. The valence-band top is the perfect cell's highest level, moved by r²SCAN's step from its k-point to the true top, and the gap of 6.8 eV is HSE06's by our DFT code.", "As the Fermi level rises through the gap, the defect's charge goes from +2 to 0. (+2/0) lies 4.49 eV above the valence-band top and 2.30 eV below the conduction-band bottom. It takes more than one electron at once (negative U), and there the charge +1 lies 0.52 eV higher. No negative state was found to be stable in the gap.", "Counting from the valence-band top, the study from r²SCAN's energies, in the same gap, has (+2/0) at 4.42 eV.", "At a charge of +2, it has 4 O at 2.23 Å, where Li had 4 O at 1.99 Å. At a charge of 0, it has 6 O at 2.21 to 2.64 Å, where Li had 4 O at 1.99 Å, and lies 0.3 Å off the site, and one O atom has moved 1.0 Å towards the defect's site.", "The 4f electrons of Pm are held in the core, so any band edge, level or trapping that they would bring is left out. No run was made at a negative charge, since the search stops where PBEsol shows no level of the defect's own for more electrons, so such a state isn't ruled out.", "HSE06 often makes so wide a gap too narrow, by a few tenths of an eV or, in the widest, by over 2 eV, so levels may lie further from one edge or both than is given, and one just inside the true gap may be missed."]}, "run_times": {"this_property": ["Our DFT code, r²SCAN single point (7 atoms, 5×5×5 k-mesh): 3 s on 4 vCPUs (AMD EPYC 9R45).", "Our DFT code, HSE06 single point with band energies (7 atoms, 75 k-points, bands at 3 k-points): 15 s on 16 vCPUs (AMD EPYC).", "Our DFT code, r²SCAN single point with band energies (7 atoms, 245 k-points, bands at 4 k-points): 6 s on 4 vCPUs (AMD EPYC).", "Our DFT code, r²SCAN DFPT Γ-point phonons, permittivity and Born charges with their ground state (7 atoms, 5×5×5 k-mesh, further k-points of its own for the field's response): 13 s on 4 vCPUs (AMD EPYC 9R45).", "pydefect, finite-size charge corrections, 11 runs: 2 to 3 s each on 4 vCPUs (Intel Xeon), summing to 23 s.", "Its runs, timed or not, include those on the perfect crystal, and the semilocal search for the defect's structures."]}}